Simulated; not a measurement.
{"formula": "SrCuScS3", "space_group": "Cmcm", "property": "point defect", "of": {"defect": "Cu vacancy"}, "method": {"name": "DD-RSH-CAM supercell at one k-point, with the atoms held where r²SCAN left them after a search in PBEsol, and corrected for its size", "program": "VASP 6.6.1, with our DFT code for the band gap and the permittivities, and pydefect 0.10.1 for the correction"}, "notes": ["Charges from +1 to −1 were calculated, in a supercell of 60 atoms whose images lie 9.7 Å apart. There, at one mean-value k-point, away from Γ, VASP relaxed seven defect structures with PBEsol, and then, with r²SCAN, the best at each charge that the defect held. A relaxation stops, often at its first step in the second functional, once it is predicted to gain under 4 meV more in the first or 8 meV in the second, and that gain is counted. One that runs out of steps may have up to 50 meV left. The size correction (after Kumagai and Oba) uses a static permittivity of 13 to 21 by axis.", "The remaining notes are on the crystal's structure and ground state.", "r²SCAN puts Cu's and Ag's filled d levels too high, so such a compound's gap is typically 0.6 to 1.1 eV too narrow, and can close."], "caution": "Some of these results are doubtful; see the notes after them.", "values": {"host_band_gap_eV": 2.39, "stable_charges": [1, -1], "further_charges_may_be_stable": true, "transition_levels": [{"charges": "+1/-1", "above_valence_band_eV": 0.3, "below_conduction_band_eV": 2.09}]}, "structure": {"cell": {"a": 3.827, "b": 12.906, "c": 9.744}, "sites": [["Sr", "4c", 0, 0.2522, 0.25], ["Cu", "4c", 0, 0.5292, 0.25], ["Sc", "4a", 0, 0, 0], ["S", "4c", 0, 0.9275, 0.25], ["S", "8f", 0, 0.3679, 0.5587]], "relaxed_in": "r²SCAN", "starting_structure": "a calculated one, made by putting other elements into a structure from the Materials Project or the Crystallography Open Database and relaxing it with the learned potential PET-OMat"}, "ground_state": {"method": "r²SCAN", "program": "our DFT code", "energy_above_hull_meV_per_atom": 0, "magnetic_order": "none"}, "notes_on_the_results": {"notes": ["VASP then ran DD-RSH-CAM on three of the defect's structures and on the perfect cell, with the atoms held. Those are the states that were stable in r²SCAN or might become so, and the hybrid hasn't tested any other charge. The valence-band top is the perfect cell's highest level, moved by r²SCAN's step from its k-point to the true top, and the gap of 2.4 eV is DD-RSH-CAM's by our DFT code. DD-RSH-CAM's share of exact exchange falls from 100% at short range to 15% at long range, which is the inverse of the crystal's electronic permittivity, and is half way between at 0.4 Å. In our tests DD-RSH-CAM gives Cu₂O its measured gap, but makes those of CuCl, CuBr and CuI 0.5 to 0.8 eV too wide.", "As the Fermi level rises through the gap, the defect's charge goes from +1 to −1. (+1/−1) lies 0.30 eV above the valence-band top and 2.09 eV below the conduction-band bottom. It takes more than one electron at once (negative U), and there the charge 0 lies 0.27 eV higher by a hydrogen-like estimate.", "Counting from the valence-band top, the study from r²SCAN's energies, in HSE06's gap of 1.9 eV, has (0/−1) shallow, about 0.031 eV from the valence-band top by a hydrogen-like model.", "At a charge of −1, its 4 nearest S (at first 2.29 to 2.32 Å away) move about 0.05 Å outwards. At a charge of +1, its 4 nearest S (at first 2.29 to 2.32 Å away) move by up to 0.1 Å outwards and 0.8 Å inwards, and two S have formed a bond of 2.12 Å.", "In DD-RSH-CAM some of the charge is in a band at a charge of 0, so that state is left out.", "A charge of 0 came out stable in r²SCAN, and here its energy is only an estimate, so the level that skips it may be false."], "on_the_method": {"known_error": "This sort of defect wasn't checked systematically, but donors' levels deeper than 0.1 eV were 0.4 eV from measured ones on average, and anion vacancies' 0.2 eV."}}, "run_times": {"this_property": ["Our DFT code, r²SCAN DFPT permittivity and Born charges with their ground state (12 atoms, 96 k-points, further k-points of its own for the field's response): 32 s on 16 vCPUs (AMD EPYC).", "Our DFT code, RPA@r²SCAN dielectric matrix at one q-point with its ground state (12 atoms, 3 k-points, 1,004 empty bands, 150 eV screening cutoff): 20 s on 16 vCPUs (Intel Xeon).", "Our DFT code, DD-RSH-CAM single point (12 atoms, 96 k-points): 67 s on 16 vCPUs (AMD EPYC 9R45).", "Our DFT code, DD-RSH-CAM's screened stand-in single point with band energies (12 atoms, 96 k-points, bands at 1 k-point): 2.3 min on 16 vCPUs (Intel Xeon 6975P-C).", "Our DFT code, r²SCAN single point (12 atoms, 48 k-points): 9 s on 4 vCPUs (Intel Xeon).", "Our DFT code, HSE06 single point with band energies (12 atoms, 96 k-points, bands at 1 k-point): 73 s on 16 vCPUs (AMD EPYC).", "Our DFT code, r²SCAN single point with band energies (12 atoms, 96 k-points, bands at 4 k-points): 16 s on 4 vCPUs (Intel Xeon).", "Our DFT code, r²SCAN DFPT Γ-point phonons, permittivity and Born charges with their ground state (12 atoms, 96 k-points, further k-points of its own for the field's response): 53 s on 16 vCPUs (AMD EPYC).", "pydefect, finite-size charge corrections, 9 runs: 2 to 3 s each on 4 vCPUs, summing to 22 s.", "Its runs, timed or not, include those on the perfect crystal, and the semilocal search for the defect's structures."]}}